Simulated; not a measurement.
{"formula": "Nb3Fe8Sn", "space_group": "P3m1", "property": "electric field gradients and quadrupole couplings", "method": {"name": "r²SCAN", "program": "dft", "known_error": "In our tests on 74 crystals, none a known magnet or with a U, 83 quadrupole couplings lay typically 10% from the measured ones, but small ones can be far off, and in four salts with nearly degenerate d orbitals Fe's Mössbauer splittings were mostly 1.6 to 3 times too large."}, "notes": ["The gradients are for atoms at rest. Vzz is the tensor's principal value of largest size. A coupling is the size of eQVzz/h, for the isotope's tabulated quadrupole moment Q (Stone, IAEA, INDC(NDS)-0833, 2021). A site's number counts its element's sites in the structure's order.", "Spin–orbit coupling is left out, which can move the gradients at and beside Sn. In our tests it moved some heavy elements' by next to nothing, and Bi's in Bi₂Se₃ by over half.", "The gradients are those of the magnetic state, whose order, uneven filling of the orbitals or slight distortion can give a site a gradient or an asymmetry that the structure's symmetry forbids. Where it makes a site's atoms differ, the largest is given. An NQR line leaves out the hyperfine field of that order, which would split it.", "The remaining notes are on the crystal's structure and ground state.", "r²SCAN puts the magnetic metals Cr, Fe and Co too low in energy beside many of their compounds, so one that has been made can seem unstable, most of all where that element is among its competing phases.", "r²SCAN can give a metal moments that are too large, or that the real one lacks, and can choose the wrong order."], "caution": "Some of these results are doubtful; see the notes after them.", "structure": {"cell": {"a": 4.905, "c": 7.969}, "sites": [["Nb", "1a", 0, 0, 0], ["Nb", "1a", 0, 0, 0.3786], ["Nb", "1b", "1/3", "2/3", 0.4925], ["Fe", "1c", "2/3", "1/3", 0.4358], ["Fe", "1c", "2/3", "1/3", 0.9361], ["Fe", "3d", 0.4978, 0.5022, 0.1891], ["Fe", "3d", 0.8348, 0.1652, 0.6827], ["Sn", "1b", "1/3", "2/3", 0.8737]], "relaxed_in": "r²SCAN", "starting_structure": "a calculated one, made by putting other elements into a structure from the Materials Project or the Crystallography Open Database and relaxing it with the learned potential PET-OMat"}, "values": {"sites": {"Nb1": {"Vzz_1e21_V_per_m2": -3.78, "asymmetry": 0.0, "Vzz_axis": "along c (towards a neighbouring Nb)", "isotope": "93Nb", "quadrupole_coupling_size_MHz": 29.3, "highest_NQR_line_MHz": 4.88}, "Nb2": {"Vzz_1e21_V_per_m2": -0.53, "asymmetry": 0.0, "Vzz_axis": "along c (towards a neighbouring Nb)", "isotope": "93Nb", "quadrupole_coupling_size_MHz": 4.11, "highest_NQR_line_MHz": 0.685}, "Nb3": {"Vzz_1e21_V_per_m2": 2.28, "asymmetry": 0.0, "Vzz_axis": "along c (towards a neighbouring Sn)", "isotope": "93Nb", "quadrupole_coupling_size_MHz": 17.7, "highest_NQR_line_MHz": 2.95}, "Fe1": {"Vzz_1e21_V_per_m2": -5.94, "asymmetry": 0.0}, "Fe2": {"Vzz_1e21_V_per_m2": -8.67, "asymmetry": 0.0}, "Fe3": {"Vzz_1e21_V_per_m2": -5.19, "asymmetry": 0.25}, "Fe4": {"Vzz_1e21_V_per_m2": -7.03, "asymmetry": 0.48}, "Sn": {"Vzz_1e21_V_per_m2": 0.83, "asymmetry": 0.0}}}, "ground_state": {"method": "r²SCAN", "program": "dft", "energy_above_hull_meV_per_atom": 53, "magnetic_order": "ferrimagnetic", "kind_of_order_is_decided_in_this_method": false}, "notes_on_the_results": {"notes": ["By Löwdin's projections, Nb1's d orbitals hold 4.47 electrons, and dxy + dx²−y² − (dxz + dyz)/2 − dz² is −0.11, with z along the axis of Vzz; Nb2's d orbitals hold 4.42 electrons, and dxy + dx²−y² − (dxz + dyz)/2 − dz² is +0.04, with z along the axis of Vzz; Nb3's d orbitals hold 4.42 electrons, and dxy + dx²−y² − (dxz + dyz)/2 − dz² is +0.04, with z along the axis of Vzz. These counts move charge from anions to cations, so they compare only between sites with like neighbours, and to about 0.03 electron. A positive imbalance makes Vzz more positive, but uneven p orbitals, which aren't counted, often outweigh it.", "At Fe1, Fe2, Fe3, Fe4 and Sn, a coarser mesh of k-points may change the gradient by up to a quarter, or by 0.04 × 10²¹ V/m² where it is small.", "The remaining notes are on the crystal's structure and ground state.", "The magnetic order is undecided, since the lowest states are too close to rank with confidence."]}, "run_times": {"this_property": ["r²SCAN single point with electric field gradients, 2 runs (12 atoms, spin-polarised): 63 s (700 k-points) and 1.7 min (1,352 k-points) on 16 vCPUs (AMD EPYC).", "r²SCAN single point (12 atoms, 800 k-points, spin-polarised): 79 s on 16 vCPUs (AMD EPYC).", "Together these used 65 vCPU-minutes."]}}